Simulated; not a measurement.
{"formula": "Tm3B5O12", "space_group": "Pmna", "property": "point defect", "of": {"defect": "Si on B's site", "site": ["B", "4h", 0, 0.4626, 0.8506]}, "method": {"name": "HSE06 supercell at one k-point, with the atoms held where r²SCAN left them after a search in PBEsol, and corrected for its size", "program": "VASP 6.6.1, with our DFT code for the band gap and the permittivities, and pydefect 0.10.1 for the correction", "known_error": "Twenty donors' levels were 0.13 eV from measured ones on average, but the eight deeper than 0.1 eV were 0.3 off and the worst 1.2."}, "notes": ["Only the nearest neighbours are listed, so longer bonds may be left out.", "The remaining notes are on the crystal's structure and ground state.", "The measured crystal that matches it was made under high pressure, and may be only metastable at normal pressure.", "Tm is calculated as trivalent, with its 4f electrons held in the core, so their moment and levels are left out. Its PAW file is pslibrary's, regenerated with an added f projector that was set by agreement with VASP.", "The gap in r²SCAN is usually too narrow, but the 4f levels that are left out, above all Pr's and Tb's, can really lie inside a wide gap, and make the real one narrower still."], "caution": "Some of these results are doubtful; see the notes after them.", "structure": {"cell": {"a": 12.738, "b": 4.569, "c": 12.42}, "sites": [["Tm", "4e", 0.1323, 0, 0], ["Tm", "8i", 0.1354, -0.0019, 0.3065], ["B", "4f", 0.3384, 0.5, 0], ["B", "4h", 0, 0.4567, 0.6263], ["B", "4h", 0, 0.4626, 0.8506], ["B", "8i", 0.2019, 0.4678, 0.1509], ["O", "4g", 0.25, 0.3402, 0.25], ["O", "4h", 0, 0.2417, 0.9301], ["O", "4h", 0, 0.2399, 0.3602], ["O", "4h", 0, 0.3034, 0.7386], ["O", "8i", 0.095, 0.3392, 0.1452], ["O", "8i", 0.0959, 0.3346, 0.5743], ["O", "8i", 0.2042, 0.2212, 0.8483], ["O", "8i", 0.2332, 0.3085, 0.4356]], "relaxed_in": "r²SCAN", "starting_structure": "a measured one from the Crystallography Open Database"}, "values": {"host_band_gap_eV": 7.17, "stable_charges": null, "transition_levels": [{"charges": "+1/-1", "above_valence_band_eV": null, "below_conduction_band_eV": null}]}, "ground_state": {"method": "r²SCAN", "program": "our DFT code", "energy_above_hull_meV_per_atom": 5, "magnetic_order_without_4f_moments": "none"}, "notes_on_the_results": {"notes": ["Charges from +1 to −1 were calculated, in a supercell of 160 atoms whose images lie 9.1 Å apart. There, at one mean-value k-point, away from Γ, VASP relaxed twelve defect structures with PBEsol, and then, with r²SCAN, the best at each charge that the defect held. A relaxation stops, often at its first step in the second functional, once it is predicted to gain under 4 meV more in the first or 8 meV in the second, and that gain is counted. One that runs out of steps may have up to 50 meV left. The size correction (after Kumagai and Oba) uses a static permittivity of 9.5 to 9.9 by axis. Of three sites it is on the one that is lowest at a charge of +1, by 0.78 and 1.12 eV in PBEsol. Its other charges were started only there, and on another site its levels may differ. Of the four sites that B has, only three were calculated.", "VASP then ran HSE06 on three of the defect's structures and on the perfect cell, with the atoms held. Those are the states that were stable in r²SCAN or might become so, and the hybrid hasn't tested any other charge. The valence-band top is the perfect cell's highest level, moved by r²SCAN's step from its k-point to the true top, and the gap of 7.2 eV is HSE06's by our DFT code. The 4f electrons of Tm are held in the core, so any band edge, level or trapping that they would bring is left out.", "As the Fermi level rises through the gap, the defect's charge seems to go from +1 to −1. (+1/−1) isn't settled: at a charge of 0, the study in r²SCAN, with self-interaction taken out, traps its electron, and the hybrid binds it less than that study does, and by under 0.6 eV if at all, on a structure from that study. Whatever that state's energy, the charges +1 and −1 cross 6.36 eV above the valence-band top and 0.81 eV below the conduction-band bottom, so the donor level is at least that deep. The charge of −1 may not be stable at all, since the state at a charge of 0 may lie lower.", "Counting from the valence-band top, the study from r²SCAN's energies, in the same gap, has (+1/0) at 6.34 eV; (0/−1) unsettled at 6.38 eV. That study's energy at a charge of 0 isn't plain r²SCAN's, whose self-interaction tends to spread a carrier. The trapped electron's energy is taken from its orbital, as calculated in the same structure without that carrier. Not all of that study's levels are settled.", "At a charge of +1, it has 4 O at 1.57 to 1.65 Å, where B had 4 O at 1.41 to 1.57 Å. At a charge of −1, it has 4 O at 1.73 to 1.84 Å, where B had 4 O at 1.41 to 1.57 Å, and lies 0.4 Å off the site, and one O atom has moved 1.0 Å off its site.", "With self-interaction taken out, the study in r²SCAN traps an electron 0.83 eV from the conduction-band bottom, at a charge of 0. Methods can differ by half an eV or more on such a carrier, even on one structure.", "These further numbers aren't settled. A state at a charge of 0 isn't counted, since a carrier is bound less than in r²SCAN with its self-interaction taken out. If it is counted, then by HSE06's own states, at +1, 0 and −1, the metastable (+1/0) lies 0.33 eV below the conduction-band bottom.", "HSE06 often makes so wide a gap too narrow, by a few tenths of an eV or, in the widest, by over 2 eV, so levels may lie further from one edge or both than is given, and one just inside the true gap may be missed."]}, "run_times": {"this_property": ["Our DFT code, r²SCAN single point (80 atoms, 12 k-points): 53 s on 16 vCPUs (Intel Xeon).", "Our DFT code, HSE06 single point with band energies (80 atoms, 8 k-points, bands at 2 k-points): 10 min on 32 vCPUs (Intel Xeon).", "Our DFT code, r²SCAN single point with band energies (80 atoms, 32 k-points, bands at 4 k-points): 40 s on 16 vCPUs (Intel Xeon).", "Our DFT code, r²SCAN DFPT Γ-point phonons, permittivity and Born charges with their ground state (80 atoms, 12 k-points): 76 min on 16 vCPUs (Intel Xeon).", "pydefect, finite-size charge corrections, 24 runs: 2 to 12 s each on 4 vCPUs, summing to 97 s.", "Its runs, timed or not, include those on the perfect crystal, and the semilocal search for the defect's structures."]}}